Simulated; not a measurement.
{"formula": "KNaTe", "space_group": "Pnma", "property": "point defect", "of": {"defect": "interstitial Na"}, "method": {"name": "HSE06 supercell at one k-point, with the atoms held where r²SCAN+rVV10 left them after a search in PBEsol, and corrected for its size", "program": "VASP 6.6.1, with our DFT code for the band gap and the permittivities, and pydefect 0.10.1 for the correction", "known_error": "This sort of defect wasn't checked systematically, but donors' levels deeper than 0.1 eV were 0.3 eV from measured ones on average, and anion vacancies' 0.5 eV."}, "notes": ["Only a few of its possible places were calculated, so a lower one may have been missed. Only the nearest neighbours are listed, so longer bonds may be left out.", "The remaining notes are on the crystal's structure and ground state.", "The gap in r²SCAN+rVV10 is typically 20 to 30% too narrow, by our tests.", "With spin–orbit coupling a gap in r²SCAN+rVV10 is usually too narrow, so it needn't be nearer the real one than the gap without."], "caution": "Some of these results are doubtful; see the notes after them.", "values": {"host_band_gap_eV": 2.89, "stable_charges": [1, 0], "transition_levels": [{"charges": "+1/0", "above_valence_band_eV": 2.84, "below_conduction_band_eV": 0.06, "kind": "shallow donor"}]}, "structure": {"cell": {"a": 8.491, "b": 5.106, "c": 9.186}, "sites": [["K", "4c", 0.0113, 0.25, 0.1892], ["Na", "4c", 0.1473, 0.25, 0.5747], ["Te", "4c", 0.2767, 0.25, 0.8952]], "relaxed_in": "r²SCAN+rVV10", "starting_structure": "a measured one from the Crystallography Open Database"}, "ground_state": {"method": "r²SCAN+rVV10", "program": "our DFT code", "energy_above_hull_meV_per_atom": 0, "magnetic_order": "none"}, "notes_on_the_results": {"notes": ["Charges from +1 to −1 were calculated, in a supercell of 48 atoms whose images lie 12.5 Å apart. There, at one k-point, VASP relaxed five defect structures with PBEsol, and then, with r²SCAN+rVV10, the best at each charge that the defect held. A relaxation stops, often at its first step in the second functional, once it is predicted to gain under 4 meV more in the first or 8 meV in the second, and that gain is counted. One that runs out of steps may have up to 50 meV left. The size correction (after Kumagai and Oba) uses a static permittivity of 7.4 to 8.1 by axis.", "VASP then ran HSE06 on two of the defect's structures and on the perfect cell, with the atoms held. Those are the states that were stable in r²SCAN or might become so, and the hybrid hasn't tested any other charge. The valence-band top is the perfect cell's highest level, moved by r²SCAN's step from its k-point to the true top, and the gap of 2.9 eV is HSE06's by our DFT code. These values leave out spin–orbit coupling, which narrows the ground state's gap by 0.20 eV.", "As the Fermi level rises through the gap, the defect's charge goes from +1 to 0. (+1/0) is shallow: no deeper state of its electron was found, and a hydrogen-like model with a calculated band mass of 0.24 free-electron masses binds it by roughly 0.055 eV. No negative state was found to be stable in the gap.", "Counting from the valence-band top, the study from r²SCAN+rVV10's energies, in the same gap, has (+1/0) shallow, about 0.055 eV from its own band's edge by a hydrogen-like model.", "At a charge of +1, it has 1 Na at 2.78 Å, 4 Te at 2.99 to 3.27 Å and 3 K at 3.06 to 3.19 Å.", "In HSE06 some of the charge is in a band at a charge of 0, so that state is left out.", "These further numbers aren't settled. A state at a charge of 0 isn't counted, since some of the charge is in a band. If it is counted, then by HSE06's own states, at +1 and 0, (+1/0) lies 0.26 eV inside the conduction band. The energy of so spread an electron depends on the cell. At its one k-point, the perfect crystal's lowest empty level lies 0.61 eV above the conduction-band bottom, and the electron gains up to 0.08 eV by exchange with itself.", "A shallow level's depth isn't the hybrid's own, since the model takes its mass and permittivity from the study in r²SCAN. HSE06 often makes so wide a gap too narrow, by a few tenths of an eV or, in the widest, by over 2 eV, so levels may lie further from one edge or both than is given, and one just inside the true gap may be missed.", "The remaining notes are on the crystal's structure and ground state.", "An estimate puts this formula's other structure higher. It rests on a stored DFT result in our DFT code's r²SCAN, shifted by a fit to the scale of our DFT code's r²SCAN+rVV10. Only the shift depends on a structure that a learned potential relaxed."]}, "run_times": {"this_property": ["Our DFT code, r²SCAN single point, 2 runs (12 atoms): 6 s (24 k-points) and 15 s (90 k-points) on 4 vCPUs (Intel Xeon).", "Our DFT code, r²SCAN single point with band energies (12 atoms, 24 k-points, bands at 54 k-points): 7 s on 16 vCPUs (Intel Xeon).", "Our DFT code, r²SCAN single point with band energies, 2 runs (12 atoms, bands at 4 k-points): 9 s (24 k-points) and 12 s (54 k-points) on 4 vCPUs (Intel Xeon).", "Our DFT code, HSE06 single point (12 atoms, 45 k-points): 58 s on 16 vCPUs (Intel Xeon).", "Our DFT code, r²SCAN DFPT Γ-point phonons, permittivity and Born charges with their ground state (12 atoms, 54 k-points, 360-point k-mesh for the field's response in a reduced basis): 7.0 min on 16 vCPUs (Intel Xeon).", "pydefect, finite-size charge corrections, 6 runs: 2 s each on 4 vCPUs (AMD EPYC), summing to 12 s.", "Its runs, timed or not, include those on the perfect crystal, and the semilocal search for the defect's structures."]}}